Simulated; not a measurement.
{"property": "XPS core-level shifts at a defect", "host": "zircon, ZrSiO₄", "formula": "ZrSiO4", "space_group": "I4_1/amd", "defect": "P on a site of Si", "symbol": "P_Si(-1)", "charge": -1, "series": ["Core-level shifts of P in zircon, ZrSiO₄", "Core-level shifts of the host's atoms around a guest on a site of Si in zircon, ZrSiO₄"], "method": "Every value is calculated by DFT, and not measured, in the plane-wave PAW program VASP 6.6.1. The cell has 180 sites, on a lattice from r²SCAN in our DFT code, with one mean-value k-point, a cutoff of 410 eV and the PAW files O, P_GW, Si_GW and Zr_sv. The start is the lowest state of this charge in an earlier search of many sites, shapes and spins, in r²SCAN and HSE06. Its relaxation is in the meta-GGA r²SCAN, as a closed shell. That state's bonds, charges and core levels are used to choose at most three atoms, within 5.5 Å of the defect. On that structure, r²SCAN, the screened hybrid HSE06 and the GGA PBEsol give each one's binding energy as the difference of two total energies (ΔSCF), without and with a whole core hole. Its electron leaves the cell, the valence electrons relax, and the atoms and the other core electrons are held. The hole has no spin, and there is no spin–orbit coupling. Such an energy holds a constant of the PAW file, so only its shift is given, from a reference in the same supercell. Our own code aligns each cell with the perfect one by its far atoms' core levels, and takes out the potential of a charged defect's images, as Kumagai and Oba's point charges (Phys. Rev. B 89, 195205) in the crystal's calculated static permittivity. Bader charges are from critic2, with the smooth valence density summed in the whole density's basins, so they can differ from all-electron ones. The warm-ups start from neutral atoms' density, which in a charged cell draws a harmless warning from VASP's mixer (BRMIX).", "definitions": "A positive shift is to a higher binding energy. It's that between two peaks of one sample, with one Fermi level, in the limit of few defects. A defect that moves the Fermi level also moves all the peaks together, which isn't counted. A charged defect's own potential is counted, with no screening by free carriers or by a nearby defect of the other sign. The initial-state part is from the Kohn–Sham core level in the ground state, and the screening part is the rest, which is negative where the electrons screen the hole better than at the reference. The final state is the one that an SCF with a closed shell reached, and there are no satellites, widths or intensities. Few atoms lie beside a dilute defect, so a shift doesn't show that its peak could be seen. A small v is a vacancy.", "lab_check": "This method missed its lab check, whose mark was a mean miss of 25%. On 36 shifts of a host's atom with one or two known bonds changed, r²SCAN's mean miss was 0.63 eV, or 56% of the measured shifts' mean size (59% in HSE06 and 52% in PBEsol). Of the 34 that were measured at 0.3 eV or more, it gave 33 the right sign and 1 almost no shift, but it gave the smaller shift of Si–H in silicon the wrong sign. All are lines of O, C, Si, Ge or As, so no metal's line was checked, and none was measured at a lone defect in a bulk crystal. They are of the same bond at a surface, at an interface or in a film, where its strain, screening and charge differ. Our shift was too large in 13 of the 14 where our defect was charged (mostly O–H), and too small in 15 of the 22 where it was neutral. On 6 shifts between two forms of a guest, mostly in heavily doped or implanted samples, r²SCAN's mean miss was 2.55 eV (89%), with every sign right. Most of that miss is from two shifts in SiO₂ between forms of opposite charge, which it made about 2.5 times too large.", "known_error": "In our tests in r²SCAN, a cell about twice as large moved 35 shifts at 16 charged defects by a mean 0.02 eV (1.5% of their mean size) and at most 0.08, and 12 shifts at 6 neutral ones by a mean 0.04 eV (6%) and at most 0.15, at a deep defect in silicon. A cutoff of 600 eV with harder PAW files for the light elements moved 20 shifts by a mean 0.01 eV (0.7%). Like atoms' core levels in the perfect cells differ by up to 0.04 eV, and mostly by under 0.01, so a shift of under 0.1 eV means little. Searching 61 defects again, with three times the random moves, found a lower state at 7 of their 183 stable charges (4%).", "notes": ["In our tests on a few gas molecules, the frozen core of this PAW file for P made P 2p shifts about 8% larger than all-electron ΔSCF's in PySCF.", "In our tests on a few gas molecules, the frozen core of this PAW file for Si made Si 2p shifts about 10% larger than all-electron ΔSCF's in PySCF with bonds to F or Cl, and about 20% with bonds to O."], "lines": [{"line": "P 2p", "atom": "P1", "which": "the defect's own P", "neighbours_in_r²SCAN": "3 O at 1.56 to 1.59 Å and 1 Si at 2.32 Å", "Bader_charge_in_r²SCAN_e": 2.3, "against": "the line of P_Si(+1) in the same crystal", "shift_eV": {"r²SCAN": -2.66, "HSE06": -2.67, "PBEsol": -2.45}, "agreement_between_methods": "The three methods agree on the sign. They span 0.22 eV, or 8% of their mean size.", "parts_in_r²SCAN_eV": {"initial_state": -2.31, "screening": -0.35}, "alignment_and_images_included_in_r²SCAN_eV": -0.49, "reference_sites_in_r²SCAN": [{"neighbours": "4 O at 1.54 Å", "Bader_charge_e": 3.75}]}, {"line": "O 1s", "atom": "O2", "which": "the O whose bonds the defect changes most, or one of several such, which is on or near a site of its own, 1.6 Å from the nearest part of the defect", "neighbours_in_r²SCAN": "1 P at 1.56 Å and 2 Zr at 2.22 to 2.26 Å", "Bader_charge_in_r²SCAN_e": -1.47, "against": "the line of O in the perfect crystal", "shift_eV": {"r²SCAN": 0.27, "HSE06": 0.25, "PBEsol": 0.24}, "agreement_between_methods": "The three methods agree on the sign. They span 0.03 eV, or 12% of their mean size.", "parts_in_r²SCAN_eV": {"initial_state": 0.38, "screening": -0.11}, "alignment_and_images_included_in_r²SCAN_eV": -0.23, "reference_sites_in_r²SCAN": [{"neighbours": "1 Si at 1.62 Å and 2 Zr at 2.13 to 2.28 Å", "Bader_charge_e": -1.48}]}, {"line": "Si 2p", "atom": "Si6", "which": "the Si whose bonds the defect changes most, or one of several such, which is on or near a site of its own, 2.3 Å from the nearest part of the defect", "neighbours_in_r²SCAN": "4 O at 1.67 to 1.71 Å and 1 P at 2.32 Å", "Bader_charge_in_r²SCAN_e": 3.14, "against": "the line of Si in the perfect crystal", "shift_eV": {"r²SCAN": -0.53, "HSE06": -0.52, "PBEsol": -0.5}, "agreement_between_methods": "The three methods agree on the sign. They span 0.03 eV, or 6% of their mean size.", "parts_in_r²SCAN_eV": {"initial_state": -0.21, "screening": -0.32}, "alignment_and_images_included_in_r²SCAN_eV": -0.22, "reference_sites_in_r²SCAN": [{"neighbours": "4 O at 1.62 Å", "Bader_charge_e": 3.19}]}], "structure_in_r²SCAN": {"shape": "One P lies between the sites, with 3 O at 1.56 to 1.59 Å and 1 Si at 2.32 Å. A 4-fold site of Si is empty, 1.11 Å from the P.", "largest_force_eV_per_Å": 0.02, "triplet_above_the_closed_shell_at_this_structure_and_k_point_eV": 3.78, "nearest_and_most_shifted_atoms": {"columns": "atom, x, y and z (Å from the defect's middle), Bader charge (e), and initial-state shift (eV; O 1s, P 2p, Si 2p and Zr 3d) from its own site in the perfect crystal, or for one of the defect's own atoms from its reference", "rows": ["P1 0.000 0.503 0.238 +2.30 -2.31", "O2 0.002 0.712 -1.311 -1.47 +0.38", "O3 -1.182 -0.376 0.839 -1.46 +0.23", "O4 1.183 -0.372 0.844 -1.46 +0.23", "O5 0.001 -1.793 -1.482 -1.19 -1.76", "Si6 -0.001 2.612 1.206 +3.14 -0.21", "O7 -0.004 1.588 2.540 -1.44 -0.34", "O8 1.253 2.954 0.159 -1.46 -0.44", "O9 -1.253 2.957 0.160 -1.46 -0.43", "Zr10 0.003 -0.532 2.880 +2.72 -0.18", "Zr11 -0.001 -0.620 -3.131 +2.74 -0.74", "Zr12 0.002 2.884 -1.777 +2.73 -0.21", "O13 0.002 -2.577 2.346 -1.48 -0.13", "O14 2.112 -0.482 -2.817 -1.48 -0.33", "O15 -2.110 -0.486 -2.819 -1.48 -0.35", "O16 -3.297 0.727 -0.656 -1.49 -0.17", "Zr17 -0.002 -3.705 -1.769 +2.69 -0.99", "O18 0.003 1.584 -3.614 -1.49 -0.43", "O19 -0.004 3.933 2.294 -1.45 -0.69", "O20 -0.014 -2.624 -3.782 -1.50 -0.49", "Zr21 0.000 2.813 4.266 +2.74 -0.49"]}, "references": {"P_Si(+1)": "One P lies on a 4-fold site of Si, with 4 O at 1.54 Å."}, "primitive_cell_Å": ["3.3114 3.3114 2.9940", "-3.3114 -3.3114 2.9940", "3.3114 -3.3114 -2.9940"], "supercell_matrix": [[-3, -2, -2], [2, 0, -1], [0, -1, 2]], "nearest_image_Å": 13.8}, "run_times": ["r²SCAN relaxation in VASP, with core levels and a triplet's single point, 2 runs (180 atoms): 1,321 to 1,443 s each on 16 vCPUs (AMD EPYC).", "r²SCAN relaxation of the perfect cell in VASP, with core levels (180 atoms): 726 s on 16 vCPUs (AMD EPYC).", "r²SCAN single point in VASP, and its Bader charges in critic2, 3 runs (180 atoms): 317 to 468 s each on 16 vCPUs (AMD EPYC, Intel Xeon).", "r²SCAN single points without a core hole and with each, in VASP, from a semilocal warm-up, 4 runs (180 atoms): 454 to 1,196 s each on 16 vCPUs (AMD EPYC).", "HSE06 single point without a core hole, in VASP, from a semilocal warm-up, 3 runs (180 atoms): 1,334 to 2,175 s each on 16 vCPUs (AMD EPYC).", "HSE06 single point with a core hole, in VASP, from a semilocal warm-up, 6 runs (180 atoms): 1,331 to 2,024 s each on 16 vCPUs (AMD EPYC).", "PBEsol single points without a core hole and with each, in VASP, from a semilocal warm-up, 4 runs (180 atoms): 291 to 422 s each on 16 vCPUs (AMD EPYC, Intel Xeon).", "PBEsol single point without a core hole, in VASP, from a semilocal warm-up (180 atoms): 254 s on 16 vCPUs (AMD EPYC)."]}